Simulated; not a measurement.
{"formula": "YPdAg", "space_group": "I4mm", "property": "Bader charges", "method": {"name": "r²SCAN, with Bader's analysis of the density", "program": "our DFT code", "known_error": "In our tests on over 100 crystals, our DFT code's and VASP's mean charges of an element differed by 0.01 e in the median, and by about 0.3 e at most, in perchlorates, where our DFT code's match a calculation with all the electrons."}, "notes": ["A Bader charge is not an oxidation state: in a salt it's usually smaller, and in an alloy it also counts how the atoms share the space.", "Our own script averages the atoms' charges, and gives any maximum of the density on a bond between two like atoms of a non-metal or metalloid to those atoms.", "Electrons between the atoms, as in an electride, count as an atom's unless the density has a maximum there."], "caution": "The crystal's structure or ground state is in some doubt; see the notes after the results.", "values": {"mean_charges_e": {"Y": 1.69, "Pd": -1.05, "Ag": -0.64}, "mean_basin_volumes_Å3": {"Y": 14.9, "Pd": 23.3, "Ag": 22.2}}, "structure": {"cell": {"a": 3.642, "c": 9.114}, "sites": [["Y", "2a", 0, 0, 0], ["Pd", "2a", 0, 0, 0.3423], ["Ag", "2a", 0, 0, 0.6782]], "relaxed_in": "r²SCAN", "starting_structure": "a calculated one from the Alexandria database"}, "ground_state": {"method": "r²SCAN", "program": "our DFT code", "energy_above_hull_meV_per_atom": 56, "magnetic_order": "none"}, "notes_on_the_results": {"notes": ["The remaining notes are on the crystal's structure and ground state.", "The crystal lies 56 meV per atom above another structure of this formula, one from Alexandria in space group Cmcm."]}, "run_times": {"this_property": ["Our DFT code, r²SCAN single point with Bader charges (3 atoms, 3,888 k-points): 14 s on 4 vCPUs (AMD EPYC)."]}}